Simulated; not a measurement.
{"formula": "ScHf2Zr3N6", "space_group": "C2/m", "property": "optical response and colour of a metal", "method": {"name": "r²SCAN", "program": "dft", "known_error": "In our tests on 21 metals, its reflectance near 633 nm missed the measured one by 4 percentage points in the median, but by 19 to 28 in copper, TiN and AuAl₂, and in an earlier test by 38 in VN."}, "notes": ["The spectrum is that of independent particles, without local fields or spin–orbit coupling. The free electrons' damping isn't calculated, but taken as 0.1 eV. The transitions between bands are smeared by 0.1 eV, and their lifetimes, which would smooth peaks and dips, are left out.", "A reflectance is a flat surface's at normal incidence, and the colour is that of its mirror reflection in daylight. They and ε are means over polarisations. The film is free-standing and has that mean ε, and the sunlight is AM1.5G. The sphere is far smaller than the wavelength, and a value for a range is a mean over photon energy.", "The lowest plasmon is taken as the first energy at which ε₁ rises through zero with an ε₂ under 2, or under 5 if that zero is sharp. The strongest peak of energy loss can lie far higher."], "values": {"unscreened_plasma_energy_of_free_electrons_eV": 6.54, "least_unscreened_plasma_energy_over_polarisations_eV": 5.72, "polarisation_of_plasmon_and_onset": "in the direction in which the crystal conducts best", "lowest_plasmon_eV": 3.03, "interband_onset_eV": null, "width_of_clear_window_above_plasmon_eV": 0.11, "reflectance_percent": {"450 nm": 71, "550 nm": 89, "633 nm": 92, "650 nm": 92}, "permittivity_at_633_nm": {"ε1": -13, "ε2": 2.1}, "interband_ε2": {"0.5 eV": 52, "0.75 eV": 67, "1 eV": 17, "1.25 eV": 7.1, "1.5 eV": 3.8, "2 eV": 1.4, "3 eV": 0.88, "5 eV": 4.2}, "plasmonic_quality_−ε1/ε2_at_633_nm": 6.0, "colour_CIELAB": {"L*": 95, "a*": -5, "b*": 16, "C*": 16}, "sunlight_absorbed_by_an_opaque_piece_percent": 16, "daylight_through_a_10_nm_film_percent": 69, "width_of_hyperbolic_range_eV": 0.0, "absorption_of_a_small_sphere_in_water_um2_per_um3": {"400 to 700 nm": 63, "700 to 1350 nm": 1.2}, "mean_interband_ε2_from_800_to_2500_nm": 26}, "structure": {"cell": {"a": 5.562, "b": 9.629, "c": 5.593, "beta": 109.36}, "sites": [["Sc", "2a", 0, 0, 0], ["Hf", "4g", 0, 0.3337, 0], ["Zr", "2d", 0, 0.5, 0.5], ["Zr", "4h", 0, 0.1635, 0.5], ["N", "4i", 0.2542, 0, 0.7616], ["N", "8j", 0.2478, 0.1675, 0.2422]], "relaxed_in": "r²SCAN", "starting_structure": "a calculated one from the Alexandria database"}, "ground_state": {"method": "r²SCAN", "program": "dft", "energy_above_hull_meV_per_atom": 23, "magnetic_order": "none"}, "notes_on_the_results": {"notes": ["The free electrons' plasma energy is 6.54 eV (7.0 perpendicular to the bc plane, 6.8 along b and 5.7 along c). The plasmon is given for light polarised in the direction in which the crystal conducts best. With the transitions between bands, the lowest plasmon lies at 3.03 eV, where that polarisation's ε₁ rises through zero and ε₂, with the free electrons' part, is 0.99.", "For light polarised in the direction in which the crystal conducts best, the ε₂ of the transitions between bands is already over 1 at 0.3 eV, the lowest energy that is looked at, so no onset is given. But it falls under 1 higher up. Counting only energies below 5 eV, it stays there longest from 1.99 eV, and that stretch ends at 3.14 eV. It stays under 1 from the plasmon up to 3.14 eV, which is a clear window of 0.11 eV.", "At 633 nm, depending on the polarisation, the reflectance runs from 89 to 94%, a contrast of 5 points.", "Between 0.5 and 5 eV, a small sphere of it in water absorbs with its most prominent peak at 2.61 eV, where its cross-section for each volume is 295 μm² per μm³ and ε is −3.4 + 0.79i for the polarisation that absorbs most. The sphere's plasmon needs ε₁ near −3.5 and a small ε₂."]}, "run_times": {"this_property": ["r²SCAN single point with independent-particle optics (12 atoms, 8×8×8 k-mesh, 143 bands, k·p interpolation between the k-points): 71 s on 16 vCPUs (AMD EPYC)."]}}